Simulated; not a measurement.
{"formula": "Ba3Pt2Sb3", "space_group": "Cmcm", "property": "electric field gradients and quadrupole couplings", "method": {"name": "r²SCAN+rVV10", "program": "dft", "known_error": "These runs use's own PAW data, which differ from the ground state's."}, "notes": ["The gradients are for atoms at rest. Vzz is the tensor's principal value of largest size. A coupling is the size of eQVzz/h, for the isotope's tabulated quadrupole moment Q (Stone, IAEA, INDC(NDS)-0833, 2021). A site's number counts its element's sites in the structure's order.", "Spin–orbit coupling is left out, which can move the gradients at and beside Pt and Sb. In our tests it moved some heavy elements' by next to nothing, and Bi's in Bi₂Se₃ by over half.", "We haven't compared a gradient at Pt with measurement, so the known error doesn't cover it."], "caution": "Some of these results are doubtful; see the notes after them.", "structure": {"cell": {"a": 4.552, "b": 12.467, "c": 17.582}, "sites": [["Ba", "4c", 0, 0.0578, 0.25], ["Ba", "8f", 0, 0.3544, 0.0943], ["Pt", "8f", 0, 0.3572, 0.6259], ["Sb", "4c", 0, 0.7688, 0.25], ["Sb", "8f", 0, 0.0857, 0.0559]], "relaxed_in": "r²SCAN+rVV10", "starting_structure": "a calculated one from the Alexandria database"}, "values": {"sites": {"Ba1": {"Vzz_1e21_V_per_m2": -8.27, "asymmetry": 0.39, "isotope": "137Ba", "quadrupole_coupling_size_MHz": 47.2, "highest_NQR_line_MHz": 24.2}, "Ba2": {"Vzz_1e21_V_per_m2": -6.64, "asymmetry": 0.16, "isotope": "137Ba", "quadrupole_coupling_size_MHz": 37.9, "highest_NQR_line_MHz": 19.0}, "Pt": {"Vzz_1e21_V_per_m2": 33.0, "asymmetry": 0.27, "Vzz_axis": "at 87° to its shortest bond (to Sb)"}, "Sb1": {"Vzz_1e21_V_per_m2": -9.69, "asymmetry": 0.55, "isotope": "121Sb", "quadrupole_coupling_size_MHz": 127, "highest_NQR_line_MHz": 36.3}, "Sb2": {"Vzz_1e21_V_per_m2": 30.5, "asymmetry": 0.99, "isotope": "121Sb", "quadrupole_coupling_size_MHz": 400, "highest_NQR_line_MHz": 106}}}, "ground_state": {"method": "r²SCAN+rVV10", "program": "dft", "energy_above_hull_meV_per_atom": 26, "magnetic_order": "none"}, "notes_on_the_results": {"notes": ["By Löwdin's projections in the DFT code, Pt's d orbitals hold 9.17 electrons, and dxy + dx²−y² − (dxz + dyz)/2 − dz² is −0.15, with z along the axis of Vzz. These counts move charge from anions to cations, so they compare only between sites with like neighbours, and to about 0.03 electron. A positive imbalance makes Vzz more positive, but uneven p orbitals, which aren't counted, often outweigh it.", "The gradient at Pt is what is left of large parts that cancel.", "At Ba1, Ba2, Sb1 and Sb2, a coarser mesh of k-points may change the gradient by up to a quarter, or by 0.04 × 10²¹ V/m² where it is small.", "Where the asymmetry is near 1, Vzz's sign and axis say little."]}, "run_times": {"this_property": ["r²SCAN+rVV10 single point with electric field gradients (16 atoms, 450 k-points): 5.3 min on 4 vCPUs (Intel Xeon).", "r²SCAN+rVV10 single point with electric field gradients on a coarser k-mesh as a check (16 atoms, 192 k-points): 2.5 min on 4 vCPUs (Intel Xeon).", "r²SCAN+rVV10 single point (16 atoms, 192 k-points): 36 s on 16 vCPUs (AMD EPYC).", "Together these used 41 vCPU-minutes."]}}